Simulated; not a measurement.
{"material": "amorphous Ta₂O₅", "defect": "interstitial Cu", "method": "These results are calculated by density functional theory, in the hybrid HSE06 unless a key names another functional. The film is modelled by 6 periodic cells, with no surface, which were chosen from 8 for a low energy and a wide gap. First the learned potential PET-MAD-S 1.6 quenched them from the melt at about 70 K/ps, with springs to keep hot anions from pairing. r²SCAN then aged each by keeping whichever of over 100 local disturbances lowered it, and r²SCAN+rVV10 relaxed it to zero stress. Plain r²SCAN then relaxed its atoms once more. Each site is a random hollow of a cell. The film only relaxes about the defect, and isn't melted or annealed with it, so an impurity that was there during growth may be bonded otherwise. The search can move the defect by a bond or more, and to another place at each charge. Our plane-wave PAW DFT code relaxed each charge at fixed volume and spin, first in r²SCAN (500 eV) from distorted starts and from the neighbouring charges' structures, and then in HSE06 (450 eV) from the best of those, at Γ. Spin–orbit coupling and zero-point motion are left out. Charged cells have Kumagai and Oba's correction, and vertical levels that of Gake et al., both in our own code, with the film's dielectric constants from perturbation theory in r²SCAN, at Γ in one to three of its cells.", "known_error": "In our tests, mostly on vacancies, H and main-group guests in oxides and nitrides, a site's thermodynamic level in HSE06 moved by 0.05 eV in VASP at the same structures (root mean square), by 0.2 in a cell four times as large, and by 0.2 with 60% more starts, which moved a mean of six sites by 0.1. Most hardly moved, and a few by 1 eV or more. Those starts moved HSE06's vertical levels by 0.4 eV, and formation energies in both HSE06 and r²SCAN by 0.2, apart from two sites in Si₃N₄. Where we compared them, HSE06's gaps of such cells lay from about 1.5 eV under measured ones (SiO₂ and AlN) to about 1 over (Nb₂O₅), so whether a level near an edge is in a real film's gap isn't settled.", "check_against_measurements": "In HSE06, eleven vertical levels in amorphous oxides were 0.9 eV from measured absorption, photoemission and detrapping energies (root mean square), which misses our bar of 0.6, though an absorption also has the attraction that these leave out. The error in a change was 1.2 eV, against 2.1 for predicting none. HSE06's thermodynamic levels in two silicate glasses failed against redox potentials in melts: under 80% of pairs were in order, and changes were worse than predicting none. A melt compensates each charge and these cells don't, and the errors follow the defect's charge, by about 1 eV for each unit.", "definitions": "A level is the Fermi level at which two relaxed charges are equal in energy, whatever barrier lies between them. A vertical level keeps the atoms of its first charge, and has no attraction between electron and hole. Each method's edges are its own highest filled and lowest empty levels of the same cell with nothing added. They can be tail states, and they and the film's own traps can lie on the miscoordinated atoms that a fast quench leaves. U is the level at which a charge gains an electron less that at which it loses one. It is given only at sites where every carrier is on or beside the defect, and the spin on the Cu changes in both steps with no bond between anions made or broken, so its mean needn't be the difference of the mean levels. A carrier counts as spread if under about half of it lies in a sphere of 15 atoms' volume. So small a cell can't hold a shallow, hydrogen-like state. A state with no unpaired electron is spin-restricted. Each method has its own state of each charge, which is the lowest that it found, except that one with a spread carrier has to be 0.7 eV lower to count, and one with a carrier trapped elsewhere 0.5 eV. Charges that weren't tried can be lower, as the film itself can trap further carriers. A bond is any contact within 0.45 Å of the covalent radii's sum that no third atom bridges at over 80°. Formation energies have the Fermi level at the method's own valence edge, and exchange atoms with fcc Cu. They leave out what the glass itself gained, where undoing the defect shows a gain. If the Cu held all the change, its formal valence would be the charge. An atom's spin or share is that in its Voronoi cell.", "charges_tried": ["+3", "+2", "+1", "0", "−1"], "site": "3 of 6", "place_angstrom": [7.53, 0.71, 1.21], "the_host_cells_atoms_by_number_of_bonds_in_r2scan": {"O": {"2": 53, "3": 22}, "Ta": {"5": 11, "6": 16, "7": 3}}, "structure_before_relaxing_made_from_the_r2scan_host": {"lattice_angstrom": [[11.624, -0.407, 0.183], [-0.397, 11.579, -0.076], [0.184, -0.077, 10.814]], "positions_angstrom": {"O1": [2.91, 5.74, 5.23], "O2": [9.47, 3.87, 9.41], "O3": [9.46, 6.57, 5.04], "O4": [4.05, 11.35, 11.11], "O5": [1.87, 8.79, 4.01], "O6": [4.8, 4.68, 3.79], "O7": [8.58, 9.22, 6.25], "O8": [9.9, 10.97, 2.96], "O9": [0.18, 5.49, 5.6], "O10": [2.19, 9.93, 1.69], "O11": [-0.23, 8.32, 6.18], "O12": [9.39, 3.57, 1.46], "O13": [-0.16, 4.14, 3.32], "O14": [2.23, 11.22, 5.72], "O15": [3.24, 1.93, 1.43], "O16": [4.48, 6.99, 6.96], "O17": [4.44, 8.81, 9.88], "O18": [5.48, 8.97, 5.09], "O19": [1.56, 3.87, 1.14], "O20": [4.92, 6.21, 9.63], "O21": [5.24, 0.93, 8.6], "O22": [9.74, 9.31, 0.92], "O23": [8.48, 1.84, 3.33], "O24": [10.16, 2.31, 7.24], "O25": [7.59, 8.34, 3.46], "O26": [4.18, 1.59, 3.75], "O27": [10.09, -0.37, 7.92], "O28": [4.41, 3.44, 9.27], "O29": [1.49, 6.33, 2.96], "O30": [11.2, 1.51, 1.53], "O31": [-0.09, 6.08, 8.19], "O32": [5.13, 4.33, 6.66], "O33": [-0.27, 8.4, 2.58], "O34": [5.94, 2.55, 2.35], "O35": [7.23, 10.84, 2.43], "O36": [6.73, 3.68, 8.77], "O37": [1.76, 13.21, -1.05], "O38": [2.32, 7.27, 9.05], "O39": [6.88, 7.98, 7.79], "O40": [6.9, 8.16, 10.64], "O41": [7.65, 4.67, 3.51], "O42": [7.25, 4.02, 0.59], "O43": [9.58, 0.05, 10.85], "O44": [4.47, 10.83, 3.06], "O45": [11.07, 4.9, 0.4], "O46": [9.02, 6.4, 2.07], "O47": [0.69, 7.58, 11.17], "O48": [9.08, 4.74, 6.98], "O49": [2.39, 8.75, 6.8], "O50": [6.99, 10.84, 4.9], "O51": [8.37, 1.56, 9.04], "O52": [4.29, 4.05, 0.85], "O53": [3.9, 2.04, 6.41], "O54": [9.53, 7.35, 7.84], "O55": [-0.35, 10.74, 5.89], "O56": [5.95, 5.96, 11.87], "O57": [0.88, 0.93, 7.91], "O58": [3.18, -1.08, 8.9], "O59": [7.08, 11.04, 7.51], "O60": [3.07, 7.34, 1.13], "O61": [5.25, 8.53, 2.11], "O62": [0.72, -0.31, 0.19], "O63": [7.61, 5.75, 9.79], "O64": [0.04, 9.92, 8.49], "O65": [0.96, 2.04, 5.49], "O66": [4.92, 9.73, 7.63], "O67": [6.52, 6.42, 5.03], "O68": [2.02, 0.41, 3.39], "O69": [6.92, -0.78, 10.13], "O70": [1.96, 4.55, 9.61], "O71": [7.03, 2.34, 6.74], "O72": [9.84, 0.5, 5.37], "O73": [8.9, 9.35, 9.11], "O74": [9.72, 6.78, 10.38], "O75": [2.49, 3.43, 3.85], "Ta76": [10.29, 7.63, 1.27], "Ta77": [10.3, 11.22, 1.13], "Ta78": [0.98, 6.12, 9.67], "Ta79": [8.75, 0.09, 3.91], "Ta80": [5.81, 4.73, 10.26], "Ta81": [4.82, 5.68, 5.52], "Ta82": [10.14, 9.24, 7.38], "Ta83": [10.43, 6.03, 6.7], "Ta84": [1.26, 9.54, 5.57], "Ta85": [11.37, 3.35, 1.74], "Ta86": [1.44, 5.05, 4.26], "Ta87": [9.15, 4.9, 10.83], "Ta88": [5.32, 2.56, 7.62], "Ta89": [5.12, -0.74, 9.55], "Ta90": [1.64, 8.18, 2.1], "Ta91": [2.95, 3.08, 10.59], "Ta92": [7.98, 7.63, 9.27], "Ta93": [4.91, 7.6, 0.51], "Ta94": [6.03, 9.7, 3.36], "Ta95": [8.53, -0.27, 9.2], "Ta96": [7.65, 3.27, 2.39], "Ta97": [1.54, -0.26, 9.19], "Ta98": [6.67, 9.5, 6.53], "Ta99": [4.18, 3.25, 2.73], "Ta100": [2.67, 1.37, 5.02], "Ta101": [3.47, 0.06, 2.2], "Ta102": [11.16, 0.83, 6.7], "Ta103": [8.04, 6.6, 3.88], "Ta104": [8.47, 3.08, 7.84], "Ta105": [3.69, 8.22, 8.07], "Cu106": [7.53, 0.71, 1.21]}}, "gap_in_hse06_ev": 4.79, "gap_in_r2scan_ev": 3.71, "levels": [{"charges": "+3/+2", "above_valence_edge_in_hse06_ev": 0.89, "below_conduction_edge_in_hse06_ev": 3.91, "above_valence_edge_in_r2scan_ev": 0.61}, {"charges": "+2/+1", "above_valence_edge_in_hse06_ev": 2.76, "below_conduction_edge_in_hse06_ev": 2.04, "above_valence_edge_in_r2scan_ev": 1.9}, {"charges": "+1/0", "above_valence_edge_in_hse06_ev": 4.54, "below_conduction_edge_in_hse06_ev": 0.25, "above_valence_edge_in_r2scan_ev": 3.64, "notes_on_hse06": ["Here a carrier lies mainly on the film's atoms beyond the defect's first neighbours at charge 0, in a trap that the film has anyway or that the defect made."]}, {"charges": "0/−1", "above_valence_edge_in_hse06_ev": 4.46, "below_conduction_edge_in_hse06_ev": 0.34, "above_valence_edge_in_r2scan_ev": 3.72, "notes_on_hse06": ["Here a carrier lies mainly on the film's atoms beyond the defect's first neighbours at charge 0, in a trap that the film has anyway or that the defect made."]}, {"charges": "+1/−1", "above_valence_edge_in_hse06_ev": 4.5, "below_conduction_edge_in_hse06_ev": 0.29, "above_valence_edge_in_r2scan_ev": 3.68}], "vertical_levels": [{"from_charge": "+3", "to_charge": "+2", "above_valence_edge_in_hse06_ev": 2.3, "below_conduction_edge_in_hse06_ev": 2.49}, {"from_charge": "+2", "to_charge": "+1", "above_valence_edge_in_hse06_ev": 3.94, "below_conduction_edge_in_hse06_ev": 0.85}, {"from_charge": "+1", "to_charge": "+2", "above_valence_edge_in_hse06_ev": 1.57, "below_conduction_edge_in_hse06_ev": 3.22}, {"from_charge": "−1", "to_charge": "0", "above_valence_edge_in_hse06_ev": 2.55, "below_conduction_edge_in_hse06_ev": 2.24}], "u_by_charge_in_hse06_ev": {"+2": 1.87}, "states_in_hse06": [{"charge": "+3", "unpaired_electrons": 0, "carriers": "on or beside the defect", "lowest_of_the_charges_tried_at_fermi_levels": "below 0.89 eV", "formation_energy_in_r2scan_ev": -4.35, "correction_included_in_hse06_ev": 1.06, "bonds_of_the_added_Cu": "O at 1.79, O at 1.81, O at 1.83, O at 1.86 Å", "other_minima": [{"uncorrected_energy_over_this_in_hse06_ev": 0.64, "unpaired_electrons": 2}], "unpaired_electrons_tried_in_either_method": [0, 2], "starts": {"HSE06": 2, "r²SCAN": 19}, "largest_force_ev_per_angstrom": 0.035, "relaxed_positions_of_atoms_that_moved_over_0.15_angstrom": {"O4": [4.35, 11.27, 11.11], "O7": [8.52, 9.35, 6.36], "O17": [4.54, 8.8, 9.73], "O44": [4.72, 10.97, 2.75], "O58": [3.3, -0.87, 9.06], "O59": [6.76, 10.8, 7.97], "O66": [4.74, 9.72, 7.46], "O69": [6.95, -0.58, 10.42], "Ta89": [5.31, -0.76, 9.22], "Ta94": [6.12, 9.46, 3.42], "Ta95": [8.63, -0.24, 9.31], "Cu106": [6.09, -0.43, 1.29]}}, {"charge": "+2", "unpaired_electrons": 1, "carriers": "on or beside the defect", "lowest_of_the_charges_tried_at_fermi_levels": "above 0.89 eV and below 2.76 eV", "formation_energy_in_r2scan_ev": -3.74, "correction_included_in_hse06_ev": 0.65, "bonds_of_the_added_Cu": "O at 1.85, O at 1.89, O at 2.13, O at 2.20, O at 2.23 Å", "atoms_with_most_spin": [{"atom": "Cu106", "spin": 0.77}], "other_minima": [{"uncorrected_energy_over_this_in_hse06_ev": 0.27, "unpaired_electrons": 1}], "unpaired_electrons_tried_in_either_method": [1], "starts": {"HSE06": 2, "r²SCAN": 12}, "largest_force_ev_per_angstrom": 0.036, "relaxed_positions_of_atoms_that_moved_over_0.15_angstrom": {"O22": [9.43, 9.3, 0.98], "O33": [-0.3, 8.62, 2.5], "O60": [3.14, 7.43, 1.24], "O61": [5.44, 8.8, 1.82], "O62": [0.59, -0.42, 0.13], "Ta92": [8.04, 7.53, 9.14], "Cu106": [7.63, -1.9, 0.96]}}, {"charge": "+1", "unpaired_electrons": 0, "carriers": "on or beside the defect", "lowest_of_the_charges_tried_at_fermi_levels": "above 2.76 eV and below 4.50 eV", "formation_energy_in_r2scan_ev": -1.84, "correction_included_in_hse06_ev": 0.25, "bonds_of_the_added_Cu": "O at 1.88, O at 1.93, O at 2.12 Å", "unpaired_electrons_tried_in_either_method": [0, 2], "starts": {"HSE06": 1, "r²SCAN": 15}, "largest_force_ev_per_angstrom": 0.02, "relaxed_positions_of_atoms_that_moved_over_0.15_angstrom": {"Cu106": [7.54, -1.74, 0.94]}}, {"charge": "0", "unpaired_electrons": 1, "carriers": "some trapped elsewhere in the film", "formation_energy_in_r2scan_ev": 1.79, "bonds_of_the_added_Cu": "O at 1.88, O at 1.93, O at 2.12 Å", "atoms_with_most_spin": [{"atom": "Ta83", "spin": 0.36, "from_the_added_atom_angstrom": 7.0, "bonds": "O at 1.91, O at 1.96, O at 2.00, O at 2.02, O at 2.04, O at 2.11 Å"}, {"atom": "Ta78", "spin": 0.14, "from_the_added_atom_angstrom": 6.9, "bonds": "O at 1.82, O at 1.86, O at 1.88, O at 2.10, O at 2.14 Å"}], "other_minima": [{"uncorrected_energy_over_this_in_hse06_ev": 0.58, "unpaired_electrons": 1, "carriers": "on or beside the defect"}], "unpaired_electrons_tried_in_either_method": [1], "starts": {"HSE06": 3, "r²SCAN": 18}, "largest_force_ev_per_angstrom": 0.036, "relaxed_positions_of_atoms_that_moved_over_0.15_angstrom": {"Cu106": [7.54, -1.73, 0.93]}}, {"charge": "−1", "unpaired_electrons": 0, "carriers": "on or beside the defect", "lowest_of_the_charges_tried_at_fermi_levels": "above 4.50 eV", "formation_energy_in_r2scan_ev": 5.51, "correction_included_in_hse06_ev": -0.09, "bonds_of_the_added_Cu": "O at 2.06, O at 2.10, Ta at 2.60 Å", "unpaired_electrons_tried_in_either_method": [0], "starts": {"HSE06": 1, "r²SCAN": 19}, "largest_force_ev_per_angstrom": 0.049, "relaxed_positions_of_atoms_that_moved_over_0.15_angstrom": {"O8": [9.87, 11.16, 2.94], "O12": [9.4, 3.67, 1.58], "O23": [8.01, 2.07, 4.07], "O25": [7.48, 8.19, 3.38], "O30": [11.21, 1.61, 1.35], "O35": [7.28, 10.68, 2.38], "O41": [7.79, 4.68, 3.43], "O43": [9.6, -0.05, 10.69], "O72": [9.88, 0.57, 5.23], "Ta79": [8.62, 0.29, 3.83], "Ta96": [7.67, 3.04, 2.47], "Cu106": [8.07, 0.78, 1.24]}}]}